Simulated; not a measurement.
{"formula": "CsAsCl4", "space_group": "P2_1", "property": "relaxed structure and formation energy", "method": {"name": "r²SCAN+rVV10", "program": "dft"}, "notes": ["The hull is built from a list of measured and predicted phases of these elements, in the same method. Most of those were relaxed by a learned potential and then loosely by DFT, which in a few left the potential's cell as it was.", "A label such as Cl1 counts that element's sites, in the structure's order.", "The formation energy is relative to bcc Cs, grey As and Cl₂ molecules.", "The gap of a halide in r²SCAN+rVV10 is typically 25 to 35% too narrow, by our tests."], "caution": "Some of these results are doubtful; see the notes after them.", "structure": {"cell": {"a": 7.389, "b": 5.496, "c": 9.466, "beta": 99.87}, "sites": [["Cs", "2a", 0.047, 0, 0.2732], ["As", "2a", 0.5125, 0.9863, 0.7865], ["Cl", "2a", 0.1943, 0.9989, 0.6429], ["Cl", "2a", 0.1788, 0.4974, 0.0748], ["Cl", "2a", 0.3706, 0.4995, 0.4117], ["Cl", "2a", 0.4934, 0.5836, 0.8132]], "relaxed_in": "r²SCAN+rVV10", "before_relaxation": {"source": "a calculated one from the Open Quantum Materials Database", "space_group": "P2_1", "cell": {"a": 7.659, "b": 5.609, "c": 10.015, "beta": 108.99}, "sites": [["Cs", "2a", 0.0988, 0, 0.2856], ["As", "2a", 0.4808, 0.9769, 0.8044], ["Cl", "2a", 0.1433, 0.9987, 0.6624], ["Cl", "2a", 0.1905, 0.4912, 0.0669], ["Cl", "2a", 0.4519, 0.5027, 0.3959], ["Cl", "2a", 0.4689, 0.5766, 0.8226]]}}, "values": {"formation_energy_eV_per_atom": -1.393, "energy_above_hull_meV_per_atom": 58, "cohesive_energy_eV_per_atom": 2.91, "band_gap_eV": 3.04, "gap_is_direct": false, "least_direct_gap_eV": 3.05, "density_g_per_cm3": 3.07, "volume_Å3_per_atom": 31.56, "magnetic_order": "none", "dimensions_of_bonding": 3, "is_polar": true, "nearest_neighbours_Å": {"As–Cl": 2.2, "Cs–Cl": 3.43}, "neighbours": {"Cs": "10 Cl at 3.43 to 3.96 Å [1 more Cl at 4.64 Å]", "As": "4 Cl at 2.20 to 2.51 Å", "Cl1": "1 As at 2.51 Å and 3 Cs (1 at 3.44, 1 at 3.45 and 1 at 3.48 Å)", "Cl2": "1 As at 2.43 Å and 3 Cs (1 at 3.43, 1 at 3.55 and 1 at 3.57 Å)", "Cl3": "1 As at 2.20 Å and 2 Cs at 3.73 Å", "Cl4": "1 As at 2.24 Å and 2 Cs at 3.66 and 3.96 Å"}, "shortest_distances_of_other_pairs_Å": {"Cs–As": 4.32}, "lowest_mixture_of_other_formulas": [{"formula": "Cs3As2Cl9", "space_group": "P-3m1", "share_of_atoms": 0.778, "formation_energy_eV_per_atom": -1.607, "structure_is_from": "the Materials Project"}, {"formula": "AsCl3", "space_group": "P2_12_12_1", "share_of_atoms": 0.222, "formation_energy_eV_per_atom": -0.905, "structure_is_from": "the Materials Project"}], "energy_above_that_mixture_meV_per_atom": 58}, "notes_on_the_results": {"notes": ["DFT reaches this structure both by itself and after a learned potential has taken the relaxation's first steps. No distortion of lower symmetry was looked for, except any that an order of spins or orbitals brings, so the crystal may be unstable against one.", "The crystal's relaxation moved far from the starting structure.", "Another structure of this formula, one from OQMD in space group P2_1 too, lies 3 meV per atom above the crystal, which counts as a tie, and has nearly the same volume.", "No moments survive from a start with parallel spins.", "The band gap is indirect, from the zone-boundary point k = (0.5, 0.5, 0) to the zone-boundary point k = (0, 0.5, 0.5). The least direct gap lies at a point near k = (0.28, 0.5, 0.22). Here k is in the reciprocal axes of the conventional cell."], "on_the_method": {"known_error": "On compounds with a large volume per atom in our tests, it missed measured formation enthalpies by 0.06 eV per atom and volumes by 1.7% on average. Its competing phases and elements may have used any of our builds. Put on one zero, their energies agreed within 0.13 meV per atom in nine of ten, but about one magnetic run in fifty ended in another state."}}, "run_times": {"relaxation_and_ground_state": ["The learned potential PET-MAD, first guess at the structure, which DFT may not use (12 atoms): 13 s on 4 vCPUs (Intel Xeon).", "r²SCAN+rVV10 single point, 3 runs (12 atoms): from 15 s to 28 s (both of those: 24 k-points, spin-polarised) on 4 vCPUs, summing to 67 s.", "r²SCAN+rVV10 relaxation, 4 runs (12 atoms): from 11 s (18 k-points, 2 steps) to 46 s (24 k-points, 10 steps) on 4 vCPUs, summing to 2.2 min.", "r²SCAN+rVV10 single point with band energies, 4 runs (12 atoms, 32 k-points): from 11 s (bands at 26 k-points) to 32 s (bands at 86 k-points) on 4 vCPUs, summing to 90 s.", "Together these used 20 vCPU-minutes."]}}